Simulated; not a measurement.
{"formula": "TmNi2B2C", "space_group": "I4/mmm", "property": "sound speeds, the Debye temperature, and rough estimates of the thermal conductivity", "method": {"name": "Christoffel's equation for sound, starting from the crystal as relaxed in BEEF-vdW", "program": "VASP 6.6.1", "run_in": "BEEF-vdW", "by_quantity": ["Debye temperature, longitudinal speed of sound, transverse speed of sound: BEEF-vdW, from the elastic constants"], "in_general": "The elastic constants, from strained cells in the ground state's own method, give the speeds and the Debye temperature. Cahill's model gives the conductivity of a glass, and Slack's formula a rough one for the crystal, with no scattering calculated and the anharmonicity guessed from Poisson's ratio. In our test on 51 measured crystals, with r²SCAN's elastic constants, Slack's was typically off by a factor of 2.6, either way. The ground state's own program gives the stresses. Our own scripts fit the elastic constants to them, and apply the published formulas.", "caveats": ["Our PAW files hold the 4f electrons of Tm in the core, as those of a trivalent ion, so its 4f moments and levels are left out unless a method treats that shell by name."]}, "values": {"longitudinal_sound_speed_of_a_polycrystal_in_km/s": 5.84, "shear_sound_speed_of_a_polycrystal_in_km/s": 2.97, "Debye_mean_of_the_sound_speeds_in_km/s": 3.28, "highest_sound_speed_in_any_direction_in_km/s": 6.49, "lowest_sound_speed_in_any_direction_in_km/s": 2.61, "acoustic_impedance_of_a_polycrystal_in_MRayl": 48.0, "Debye_temperature_from_the_elastic_constants_in_K": 442, "least_lattice_thermal_conductivity_at_300_K_by_Cahill's_model_in_W/(m_K)": 1.14, "lattice_thermal_conductivity_at_300_K_by_Slack's_formula_in_W/(m_K)": null}, "structure": {"cell": {"a": 3.508, "c": 10.514}, "sites": [["Tm", "2a", 0, 0, 0], ["Ni", "4d", 0, 0.5, 0.25], ["B", "4e", 0, 0, 0.3587], ["C", "2b", 0, 0, 0.5]], "relaxed_in": "BEEF-vdW", "starting_structure": "a calculated one from the Materials Project"}, "notes_on_the_results": {"notes": ["Sound, from the elastic constants by VASP's BEEF-vdW: in a polycrystal 5.84 km/s lengthwise and 2.97 in shear, from a bulk modulus of 184 GPa, a shear modulus of 72.3 GPa and a density of 8.21 g/cm³. Its acoustic impedance is 48.0 MRayl.", "The three waves' speeds in km/s are 5.74, 4.06 and 2.61 along a; 5.82, 2.61 and 2.61 along c. Over all directions they range from 2.61 to 6.49.", "Debye temperature: 442 K, from a mean speed of 3.28 km/s, which is over the single crystal's directions and weights the slowest waves most.", "Cahill's model gives 1.14 W/(m K) at 300 K for the conductivity that its lattice would have as a glass, which is roughly the least that it could have.", "In BEEF-vdW it is a metal, whose electrons carry and scatter heat, so Slack's estimate is left out."]}, "run_times": {"this_calculation": ["The learned potential PET-OMat, finite-difference Hessian to precondition DFT's relaxation, 4 runs (6 atoms): 7 to 9 s each on 4 vCPUs (AMD EPYC), summing to 32 s.", "VASP, BEEF-vdW relaxation in a fixed cell for the elastic constants, 4 runs (6 atoms, 19×19×19 k-mesh, 3 steps): 18 to 53 min each on 16 vCPUs (AMD EPYC), summing to 2.2 h.", "Together these used 36 vCPU-hours."]}}